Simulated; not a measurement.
{"formula": "RbSc5Se8", "space_group": "C2/m", "property": "refractive index and optical absorption", "method": {"name": "r²SCAN+rVV10 by independent particles, moved to HSE06's gap, without excitons, local fields, phonons or spin–orbit coupling", "program": "dft", "known_error": "In our tests on 54 crystals with direct gaps over 1.2 eV, it missed the refractive index measured below the gap by 3% on average, while Abbe numbers were about a quarter too high, and absorption near the edge was often only half the measured."}, "notes": ["The onsets share the error of HSE06's gap. In our tests on 150 semiconductors to which it gave 1 to 4 eV, HSE06 missed the measured gap by 0.3 eV on average, and was up to about 1 eV too narrow in ionic ones.", "Coordinates of k are in the reciprocal axes of the conventional cell.", "The remaining notes are on the crystal's structure and ground state.", "The gap in r²SCAN+rVV10 is typically 20 to 30% too narrow, by our tests."], "caution": "Some of these results are doubtful; see the notes after them.", "structure": {"cell": {"a": 19.843, "b": 3.873, "c": 9.534, "beta": 104.23}, "sites": [["Rb", "2a", 0, 0, 0], ["Sc", "2d", 0, 0.5, 0.5], ["Sc", "4i", 0.156, 0, 0.4663], ["Sc", "4i", 0.2042, 0, 0.8441], ["Se", "4i", 0.0763, 0, 0.6577], ["Se", "4i", 0.2653, 0, 0.3452], ["Se", "4i", 0.3335, 0, 0.0037], ["Se", "4i", 0.4162, 0, 0.6858]], "relaxed_in": "r²SCAN+rVV10", "starting_structure": "a calculated one from the Alexandria database"}, "values": {"refractive_index_at_long_wavelengths": 2.65, "electronic_permittivity": 7.04, "refractive_index_at_589_nm": 3.01, "refractive_index_at_589_nm_by_polarisation": {"at 14° from c": 2.9, "at 28° from a": 3.01, "along b": 3.12}, "birefringence_at_long_wavelengths": 0.125, "birefringence_at_589_nm": 0.219, "abbe_number": null, "onset_of_direct_absorption_at_1_per_μm_eV": 2.31, "onset_above_band_gap_eV": 0.44, "onset_of_direct_absorption_at_10_per_μm_eV": 2.8, "direct_absorption_at_589_nm_per_μm": 0.079, "efficiency_of_an_ideal_solar_cell_0.5_μm_thick_by_direct_absorption_percent": 12.9}, "ground_state": {"method": "r²SCAN+rVV10", "program": "dft", "energy_above_hull_meV_per_atom": 0, "magnetic_order": "none"}, "notes_on_the_results": {"notes": ["Every transition is moved up by 0.53 eV, which makes the least direct gap 2.05 eV, as in HSE06. The band gap in HSE06 is 1.88 eV, and without phonons nothing is absorbed between the two.", "The transition across r²SCAN+rVV10's least direct gap, at a point near k = (0.17, 0, 0), is weak: its Kane energy 2|p|²/m is 0.01 eV, as a mean over polarisations. The first transition at that point whose mean Kane energy is 1 eV or more lies 0.76 eV higher.", "Some polarisation reaches 1 per μm at 2.26 eV, and at 2.55 eV all of them do, a spread of 0.30 eV. The first polarisation lies along b and the last along a, 90° apart. In between, the strongest absorption falls back to 1.5 per μm, at 2.47 eV.", "Up to 9 eV, the mean ε₂, smoothed by 0.1 eV, has peaks of 8.8 at 3.4 eV and 7.9 at 5.3 eV.", "Light of 589 nm lies above the direct gap, so the index there is the real part of a complex one, which we haven't tested and which can change fast with the wavelength. The mean index rises by 0.4616 from 656 to 486 nm, for an Abbe number of 4.4, which doesn't count, since the crystal absorbs at or near those wavelengths.", "Sunlight (AM1.5G) offers 17.5 mA/cm² above the band gap of 1.88 eV, of which a film 500 nm thick on a mirror, with no reflection at its front, absorbs 9.0 by direct transitions. With only the radiative loss of a perfect absorber with that gap, a film's efficiency would be 12.9%.", "Spin–orbit coupling, which is left out, narrows the least direct gap by 0.12 eV, and may move the onsets by as much."]}, "run_times": {"this_property": ["HSE06 single point with band energies (14 atoms, 60 k-points, bands at 4 k-points): 41 s on 32 vCPUs (Intel Xeon).", "r²SCAN+rVV10 single point with independent-particle optics (14 atoms, 60 k-points, 186 bands, k·p interpolation between the k-points): 1.8 min on 4 vCPUs (Intel Xeon).", "r²SCAN+rVV10 single point with independent-particle optics (14 atoms, 60 k-points, 1 k-point for the optics, 50 empty bands): 58 s on 4 vCPUs (Intel Xeon).", "Together these used 33 vCPU-minutes."]}}